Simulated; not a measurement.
{"property": "binding energies and charge levels of a defect pair", "host": "Hf₀.₅Zr₀.₅O₂ in hafnia's polar orthorhombic form, with Hf and Zr in alternate (001) planes", "formula": "HfZrO4", "space_group": "Pc", "defect": "Sc on a site of Hf next to Sr on a site of Hf", "symbol": "Sc_Hf–Sr_Hf", "method": "The defects' values and the gaps are calculated by DFT, and not measured. The main ones are the hybrid HSE06's, with PBE0's and r²SCAN's beside them where those were obtained. The program is the DFT code, a plane-wave PAW code, at 420 eV, with one mean-value k-point in each supercell. In every functional the cell is held at r²SCAN's lattice, and the host's sites and the distances between them are r²SCAN's. At each charge r²SCAN relaxed many starts in the small cell (sites, bonds made or broken, spins and random moves), and the best of those in the main cell. HSE06 then relaxed the best few at the charges that might be stable, with further starts where a carrier might settle on one atom. PBE0, whose gap is wider, relaxed HSE06's lowest states again. Charged cells have Kumagai and Oba's correction (Phys. Rev. B 89, 195205), by our own code, with the static permittivity. Band edges are the perfect crystal's in the same functional, a hybrid's from a coarse mesh plus r²SCAN's change to a fine one, and they aren't shifted to the measured gap. As a check of the size, r²SCAN's lowest structures were relaxed again in the large cell. There is no spin–orbit coupling, dispersion term or vibrational energy. Each run's spin is collinear and fixed. Open shells with no net spin were tried only on dangling bonds in a covalent crystal, or where some moments had turned over by themselves. Holes on separate anions were mostly tried only with parallel spins, so their net spin is undecided.", "known_error": "Against 60 measured levels of pairs, most of them in Si and none a deep one in an oxide, this method's HSE06 missed by 0.09 eV on average and by at most 0.42, so close levels or spins may be in the wrong order, and 14 of the 60 came out metastable or at or beyond a band's edge. Against 18 measured binding energies HSE06 missed by 0.21 eV on average and by at most 0.74, nearly always binding too strongly. Other functionals' values weren't checked against measurements. Levels in wide-gap oxides and nitrides are probably less sure, since they move with the share of exact exchange. The large cell moved about 95% of r²SCAN's levels and bindings by 0.09 eV or less, though it tends to move a layered host's further. Searching 61 defects again, with three times the random moves, found a lower state in HSE06 for 5 of them, by 0.2 to 0.5 eV, and at 7 of 183 stable charges.", "definitions": "The two parts are nearest neighbours of their kinds of site, and an interstitial lies beside its partner or on an atom beside it. A binding energy is the separate parts' energy less the pair's, so it's positive where they attract. At a fixed charge the parts share it in the cheapest way that their counted states allow, which may leave a hole (h⁺) or an electron (e⁻) to the crystal. At a given Fermi level each has its own stable charge, and electrons come and go at that level. A neutral defect is the lowest of its neutral state and its charged ones with their carriers given to the crystal, at the band's edge or self-trapped. Each charge has the lowest sites, shape and spin that were found for it, so a level may join states on unlike sites. Levels are thermodynamic. Stable charges, structures and unlabelled values are HSE06's. A level at or just beyond an edge is of a localised state, and may lie inside the real gap, above all where HSE06's is too narrow. Another functional's values are for the same charges, from its own valence band, and may lie outside its own gap. They're left out where no such state was obtained in it, or its lowest isn't counted. A state isn't counted if a carrier has over 30% of its weight spread on the far half of the atoms, so shallow, hydrogen-like levels are missing, and such a donor or acceptor shows as charged across the gap. Nor is one in which the host breaks down at an extreme charge, by joining its anions with more holes than the parts bring or by further atoms leaving their sites, though most that have a milder charge's shape do count, as do most pairs with v_O at +2. Such states weren't searched in full. A state's energy is its cell's less the perfect cell's, with its electrons exchanged at the valence band's top and no reservoir for its atoms. Its nearest atoms are in Å from its middle. An atom's moment is the spin in its share of the cell, which can be a neighbour's dangling bond's. A small v is a vacancy.", "notes_with_values_in_HSE06_unless_they_name_another_method": ["At charges of +5 and above the search is much less sure in this polar host. In HSE06, like defects in polar HfO₂ and Hf₀.₅Zr₀.₅O₂ differed there by up to 2 eV.", "Some of these results are doubtful; see the notes after them."], "band_gap_eV": {"HSE06": 5.58, "PBE0": 6.35, "r2SCAN": 4.47}, "binding_energies": {"at_fixed_charge": [{"reaction": "Sc_Hf(0) + Sr_Hf(+2) → Sc_Hf–Sr_Hf(+2)", "doubt": "Undecided, since in HSE06 it would move by +0.3 eV with the rearranged states that aren't counted.", "binding_eV": {"HSE06": 0.49, "PBE0": 0.49, "r2SCAN": 0.45, "r2SCAN_in_the_large_cell": 0.51}}, {"reaction": "Sc_Hf(0) + Sr_Hf(+1) → Sc_Hf–Sr_Hf(+1)", "binding_eV": {"HSE06": 0.68, "PBE0": 0.68, "r2SCAN": 0.67, "r2SCAN_in_the_large_cell": 0.72}}, {"reaction": "Sc_Hf(0) + Sr_Hf(0) → Sc_Hf–Sr_Hf(0)", "binding_eV": {"HSE06": 0.71, "PBE0": 0.72, "r2SCAN": 0.71, "r2SCAN_in_the_large_cell": 0.69}}, {"reaction": "Sc_Hf(-1) + Sr_Hf(0) → Sc_Hf–Sr_Hf(-1)", "binding_eV": {"HSE06": 0.57, "PBE0": 0.57, "r2SCAN": 0.58, "r2SCAN_in_the_large_cell": 0.54}}, {"reaction": "Sc_Hf(-1) + Sr_Hf(-2) → Sc_Hf–Sr_Hf(-3)", "binding_eV": {"HSE06": -0.26, "PBE0": -0.26, "r2SCAN": -0.24, "r2SCAN_in_the_large_cell": -0.27}}], "by_fermi_level_in_HSE06": [{"fermi_level": "the host's own trapped hole's", "reaction": "Sc_Hf(+1) + Sr_Hf(+2) + e⁻ → Sc_Hf–Sr_Hf(+2)", "doubt": "Undecided, since in HSE06 it would move by -0.4 eV with the rearranged states that aren't counted.", "binding_eV": {"HSE06": 0.33}}, {"fermi_level": "mid-gap", "reaction": "Sc_Hf(-1) + Sr_Hf(-2) → Sc_Hf–Sr_Hf(-3)", "binding_eV": {"HSE06": -0.26}}, {"fermi_level": "the conduction band's bottom", "reaction": "Sc_Hf(-1) + Sr_Hf(-2) → Sc_Hf–Sr_Hf(-3)", "binding_eV": {"HSE06": -0.26}}], "between_neutral_defects_in_HSE06": {"binding_eV": {"HSE06": 0.71}, "with_their_carriers_in_the_crystal": []}}, "stable_charges_in_HSE06": [2, 1, 0, -1, -3], "charge_transition_levels": [{"transition": "(+2/+1)", "above_valence_band_eV": {"HSE06": 0.4, "PBE0": 0.78, "r2SCAN": -0.22, "r2SCAN_in_the_large_cell": -0.22}, "below_conduction_band_in_HSE06_eV": 5.18}, {"transition": "(+1/0)", "above_valence_band_eV": {"HSE06": 0.66, "PBE0": 1.04, "r2SCAN": 0.01, "r2SCAN_in_the_large_cell": 0.07}, "below_conduction_band_in_HSE06_eV": 4.92}, {"transition": "(0/-1)", "above_valence_band_eV": {"HSE06": 0.86, "PBE0": 1.25, "r2SCAN": 0.22, "r2SCAN_in_the_large_cell": 0.24}, "below_conduction_band_in_HSE06_eV": 4.72}, {"transition": "(-1/-3)", "above_valence_band_eV": {"HSE06": 1.6, "PBE0": 1.98, "r2SCAN": 0.77, "r2SCAN_in_the_large_cell": 0.78}, "below_conduction_band_in_HSE06_eV": 3.98}], "levels_of_metastable_charges_between": [{"transition": "(-1/-2)", "above_valence_band_eV": {"HSE06": 1.8, "r2SCAN": 0.82}, "below_conduction_band_in_HSE06_eV": 3.78}, {"transition": "(-2/-3)", "above_valence_band_eV": {"HSE06": 1.4, "r2SCAN": 0.72}, "below_conduction_band_in_HSE06_eV": 4.19}], "parts_alone": {"Sc_Hf": {"stable_charges_in_HSE06": [1, 0, -1], "charge_transition_levels": [{"transition": "(+1/0)", "above_valence_band_eV": {"HSE06": 0.5, "PBE0": 0.88, "r2SCAN": -0.13, "r2SCAN_in_the_large_cell": -0.12}, "below_conduction_band_in_HSE06_eV": 5.09}, {"transition": "(0/-1)", "above_valence_band_eV": {"HSE06": 0.72, "PBE0": 1.1, "r2SCAN": 0.09, "r2SCAN_in_the_large_cell": 0.09}, "below_conduction_band_in_HSE06_eV": 4.87}]}, "Sr_Hf": {"stable_charges_in_HSE06": [2, 1, 0, -2], "charge_transition_levels": [{"transition": "(+2/+1)", "above_valence_band_eV": {"HSE06": 0.59, "PBE0": 0.97, "r2SCAN": 0.0, "r2SCAN_in_the_large_cell": 0.0}, "below_conduction_band_in_HSE06_eV": 4.99}, {"transition": "(+1/0)", "above_valence_band_eV": {"HSE06": 0.7, "PBE0": 1.08, "r2SCAN": 0.04, "r2SCAN_in_the_large_cell": 0.05}, "below_conduction_band_in_HSE06_eV": 4.89}, {"transition": "(0/-2)", "above_valence_band_eV": {"HSE06": 1.19, "PBE0": 1.57, "r2SCAN": 0.36, "r2SCAN_in_the_large_cell": 0.37}, "below_conduction_band_in_HSE06_eV": 4.4}], "levels_of_metastable_charges_between": [{"transition": "(0/-1)", "above_valence_band_eV": {"HSE06": 1.37, "PBE0": 1.74, "r2SCAN": 0.36, "r2SCAN_in_the_large_cell": 0.36}, "below_conduction_band_in_HSE06_eV": 4.22}, {"transition": "(-1/-2)", "above_valence_band_eV": {"HSE06": 1.01, "PBE0": 1.39, "r2SCAN": 0.37, "r2SCAN_in_the_large_cell": 0.39}, "below_conduction_band_in_HSE06_eV": 4.57}]}}, "states": [{"method": "HSE06", "charge": 2, "stable_for_fermi_levels_eV": [0.0, 0.4], "net_spin_μB": 1, "structure": "One Sr lies on a 7-fold site of Hf, with 8 O at 2.32 to 3.03 Å. One Sc lies 0.31 Å from a 7-fold site of Hf, with 7 O at 2.02 to 2.24 Å. Those two atoms are 3.89 Å apart. Of the host's other atoms, these have drawn together: O–O from 2.72 to 1.45 Å. Its largest moments, in μB, are 0.79 on O, -0.61 on O, 0.50 on O, 0.47 on O and -0.34 on O. With opposed moments it may be a broken-symmetry stand-in, in which case the true spin state and the gaps to other spins may differ.", "energy_eV": {"HSE06": 25769.301}, "of_which_Kumagai_Oba_correction_eV": -0.197, "nearest_atoms": ["Sr -1.31 1.43 -0.04", "Sc 1.31 -1.43 0.04", "O -0.09 -2.23 1.25", "O 1.34 0.33 -1.01", "O 2.60 -2.53 1.25", "O 2.47 -2.53 -1.34", "O -0.23 -2.18 -1.35", "O 1.75 -0.12 1.77", "O 2.75 0.06 -0.82", "O -2.77 2.64 1.29", "O -2.18 -0.58 -0.80", "O -0.05 2.98 -1.39", "O -0.45 0.33 1.94", "O 0.01 2.97 1.31", "O -2.96 2.65 -1.38", "O 1.96 -0.06 -3.44", "O -2.86 -2.49 -1.30"], "next_state_found": {"method": "HSE06", "higher_by_eV": {"HSE06": 0.0}, "net_spin_μB": 3, "structure": "One Sr lies on a 7-fold site of Hf, with 8 O at 2.32 to 3.03 Å. One Sc lies 0.31 Å from a 7-fold site of Hf, with 7 O at 2.02 to 2.24 Å. Those two atoms are 3.89 Å apart. Of the host's other atoms, these have drawn together: O–O from 2.72 to 1.45 Å. Its largest moments, in μB, are 0.79 on O, 0.61 on O, 0.50 on O, 0.47 on O and 0.34 on O."}}, {"method": "HSE06", "charge": 1, "stable_for_fermi_levels_eV": [0.4, 0.66], "net_spin_μB": 0, "structure": "One Sr lies on a 7-fold site of Hf, with 8 O at 2.32 to 3.03 Å. One Sc lies 0.30 Å from a 7-fold site of Hf, with 7 O at 2.02 to 2.24 Å. Those two atoms are 3.87 Å apart. Of the host's other atoms, these have drawn together: O–O from 2.72 to 1.46 Å. Its largest moments, in μB, are -0.61 on O, 0.49 on O, 0.48 on O and -0.34 on O. With opposed moments it may be a broken-symmetry stand-in, in which case the true spin state and the gaps to other spins may differ.", "energy_eV": {"HSE06": 25769.701}, "of_which_Kumagai_Oba_correction_eV": -0.151, "nearest_atoms": ["Sr -1.31 1.43 -0.04", "Sc 1.31 -1.43 0.04", "O -0.10 -2.22 1.26", "O 1.31 0.40 -0.88", "O 2.59 -2.53 1.25", "O 2.45 -2.52 -1.33", "O -0.24 -2.17 -1.34", "O 2.72 0.07 -0.78", "O 1.75 -0.13 1.82", "O -2.19 -0.58 -0.79", "O -2.78 2.64 1.30", "O -0.04 2.95 -1.40", "O -0.46 0.34 1.95", "O 0.01 2.97 1.31", "O -2.96 2.65 -1.37", "O -2.87 -2.49 -1.28"], "next_state_found": {"method": "HSE06", "higher_by_eV": {"HSE06": 0.0}, "net_spin_μB": 2, "structure": "One Sr lies on a 7-fold site of Hf, with 8 O at 2.32 to 3.03 Å. One Sc lies 0.30 Å from a 7-fold site of Hf, with 7 O at 2.02 to 2.24 Å. Those two atoms are 3.88 Å apart. Of the host's other atoms, these have drawn together: O–O from 2.72 to 1.46 Å. Its largest moments, in μB, are 0.61 on O, 0.50 on O, 0.47 on O and 0.34 on O."}}, {"method": "HSE06", "charge": 0, "stable_for_fermi_levels_eV": [0.66, 0.86], "net_spin_μB": 1, "structure": "One Sr lies on a 7-fold site of Hf, with 8 O at 2.31 to 3.12 Å. One Sc lies 0.30 Å from a 7-fold site of Hf, with 7 O at 2.01 to 2.27 Å. Those two atoms are 3.89 Å apart. Of the host's other atoms, these have drawn together: O–O from 2.72 to 1.46 Å. Its largest moments, in μB, are 0.61 on O and 0.34 on O.", "energy_eV": {"HSE06": 25770.36}, "of_which_Kumagai_Oba_correction_eV": 0, "nearest_atoms": ["Sr -1.33 1.42 -0.06", "Sc 1.33 -1.42 0.06", "O -0.11 -2.19 1.24", "O 1.31 0.40 -0.90", "O 2.58 -2.59 1.22", "O 2.44 -2.53 -1.36", "O 1.87 -0.19 1.80", "O 2.73 0.06 -0.84", "O -0.25 -2.18 -1.37", "O -2.21 -0.59 -0.81", "O -2.81 2.63 1.26", "O -0.71 0.48 2.05", "O -0.06 2.93 -1.43", "O 0.01 2.95 1.26", "O -2.99 2.64 -1.41", "O -2.88 -2.50 -1.31"], "next_state_found": {"method": "HSE06", "higher_by_eV": {"HSE06": 0.07}, "net_spin_μB": 1, "structure": "One Sc lies 0.49 Å from a 7-fold site of Hf, with 8 O at 1.99 to 2.55 Å. One Sr lies 0.33 Å from a 7-fold site of Hf, with 8 O at 2.32 to 2.76 Å. Those two atoms are 3.63 Å apart. Of the host's other atoms, these have drawn together: O–O from 2.54 to 1.45 Å and O–Hf from 3.45 to 2.81 Å. Its largest moments, in μB, are 0.52 on O and 0.45 on O."}}, {"method": "HSE06", "charge": -1, "stable_for_fermi_levels_eV": [0.86, 1.6], "net_spin_μB": 0, "structure": "One Sc lies 0.43 Å from a 7-fold site of Hf, with 8 O at 1.99 to 2.69 Å. One Sr lies 0.30 Å from a 7-fold site of Hf, with 8 O at 2.33 to 2.91 Å. Those two atoms are 3.64 Å apart. Of the host's other atoms, these have drawn together: O–O from 2.54 to 1.45 Å.", "energy_eV": {"HSE06": 25771.223}, "of_which_Kumagai_Oba_correction_eV": 0.278, "nearest_atoms": ["Sc -1.39 -1.17 0.12", "Sr 1.39 1.17 -0.12", "O -2.55 -2.36 1.23", "O -1.92 0.47 -0.88", "O -0.45 -0.20 1.67", "O 0.43 -1.08 -0.93", "O -2.70 -2.31 -1.38", "O 0.04 2.52 1.21", "O 3.37 0.24 -1.04", "O 2.17 0.32 1.99", "O 0.13 -2.71 1.19", "O 0.10 -2.44 -1.32", "O -0.14 2.50 -1.49", "O 2.74 2.85 -1.47", "O 2.84 2.79 1.20", "O -3.09 0.31 1.58"], "next_state_found": {"method": "HSE06", "higher_by_eV": {"HSE06": 0.19}, "net_spin_μB": 0, "structure": "One Sc lies 0.31 Å from a 7-fold site of Hf, with 7 O at 2.01 to 2.23 Å. One Sr lies on a 7-fold site of Hf, with 8 O at 2.31 to 3.10 Å. Those two atoms are 3.91 Å apart. Of the host's other atoms, these have drawn together: O–O from 2.72 to 1.45 Å. Of the host's other atoms, these have drawn apart: O–Hf from 2.14 to 3.09 Å."}}, {"method": "HSE06", "charge": -2, "stable_for_fermi_levels_eV": null, "net_spin_μB": 1, "structure": "One Sc lies on a 7-fold site of Hf, with 7 O at 2.05 to 2.31 Å. One Sr lies on a 7-fold site of Hf, with 8 O at 2.33 to 3.04 Å. Those two atoms are 3.69 Å apart. Its largest moments, in μB, are 0.61 on O and 0.35 on O.", "energy_eV": {"HSE06": 25773.022}, "of_which_Kumagai_Oba_correction_eV": 0.703}, {"method": "HSE06", "charge": -3, "stable_for_fermi_levels_eV": [1.6, 5.58], "net_spin_μB": 0, "structure": "One Sc lies on a 7-fold site of Hf, with 7 O at 2.01 to 2.29 Å. One Sr lies on a 7-fold site of Hf, with 8 O at 2.26 to 3.07 Å. Those two atoms are 3.67 Å apart.", "energy_eV": {"HSE06": 25774.419}, "of_which_Kumagai_Oba_correction_eV": 1.269, "nearest_atoms": ["Sc -1.27 1.32 -0.02", "Sr 1.27 -1.32 0.02", "O 0.30 0.48 -0.93", "O -2.20 -0.41 -0.75", "O -2.69 2.30 1.26", "O -0.69 0.24 1.80", "O -0.04 2.68 1.26", "O -0.19 2.86 -1.32", "O -2.88 2.34 -1.30", "O -0.17 -2.54 1.37", "O 3.24 -0.29 -0.88", "O 1.96 -0.36 2.13", "O 2.55 -2.91 -1.37", "O -0.36 -2.55 -1.36", "O 2.68 -2.85 1.35"], "next_state_found": {"method": "HSE06", "higher_by_eV": {"HSE06": 0.05}, "net_spin_μB": 0, "structure": "One Sc lies on a 7-fold site of Hf, with 7 O at 2.06 to 2.44 Å. One Sr lies on a 7-fold site of Hf, with 8 O at 2.26 to 3.08 Å. Those two atoms are 3.52 Å apart."}}, {"method": "HSE06", "charge": -4, "stable_for_fermi_levels_eV": null, "net_spin_μB": 1, "structure": "One Sc lies on a 7-fold site of Hf, with 7 O at 2.12 to 2.40 Å. One Sr lies on a 7-fold site of Hf, with 8 O at 2.31 to 3.01 Å. Those two atoms are 3.54 Å apart. Of the host's other atoms, these have drawn together: Zr–O from 3.23 to 2.31 Å. Its largest moments, in μB, are 0.36 on Zr and 0.13 on Sc.", "energy_eV": {"HSE06": 25780.199}, "of_which_Kumagai_Oba_correction_eV": 1.895}, {"method": "HSE06", "charge": -5, "stable_for_fermi_levels_eV": null, "net_spin_μB": 0, "structure": "One Sc lies on a 7-fold site of Hf, with 7 O at 2.10 to 2.52 Å. One Sr lies on a 7-fold site of Hf, with 8 O at 2.31 to 3.02 Å. Those two atoms are 3.44 Å apart. Of the host's other atoms, these have drawn together: Zr–O from 3.23 to 2.18 Å.", "energy_eV": {"HSE06": 25786.139}, "of_which_Kumagai_Oba_correction_eV": 2.699}], "search": {"charges_tried": [-7, -6, -5, -4, -3, -2, -1, 0, 1, 2], "r2SCAN_relaxations_in_the_small_cell": 515, "r2SCAN_relaxations_in_the_main_cell": 66, "HSE06_relaxations": 67}, "host_crystal": {"lattice": "relaxed in r²SCAN", "primitive_cell_Å": ["0.0000 5.0513 0.0000", "-0.0078 0.0000 5.0786", "5.2656 0.0000 -0.0080"], "atoms_Å": ["Hf 0.1747 1.1744 0.0010", "Zr 5.1052 3.8692 2.5347", "Zr 2.4724 1.1821 2.5387", "Hf 2.8075 3.8769 -0.0031", "O 0.6838 2.1651 1.8207", "O 4.5383 2.8609 4.3656", "O 1.9054 2.1904 4.3696", "O 3.3166 2.8862 1.8166", "O 1.2180 4.8622 3.8199", "O 4.0558 0.1906 1.2611", "O 1.4230 4.8608 1.2651", "O 3.8508 0.1891 3.8159"], "static_permittivity_in_r2SCAN_xx_yy_zz": [20.5, 25.8, 24.5], "supercells": {"small": {"atoms": 96, "nearest_image_Å": 10.5}, "main": {"atoms": 144, "nearest_image_Å": 12.5, "matrix": [[-2, 1, -1], [1, -2, -1], [-1, -2, 1]], "k_point": [0.188, 0.187, -0.25]}, "large": {"atoms": 312, "nearest_image_Å": 16}}}, "notes_on_the_results": {"notes_with_values_in_HSE06_unless_they_name_another_method": ["Sc_Hf–Sr_Hf(+2) has another spin within 0.1 eV, so its spin is undecided.", "Sc_Hf–Sr_Hf(+2) has more bonds between the host's anions than at -3, so its further holes may be held by the rearranged host as much as by the defect.", "Sc_Hf–Sr_Hf(+1) has another spin within 0.1 eV, so its spin is undecided.", "Sc_Hf–Sr_Hf(+1) has more bonds between the host's anions than at -3, so its further holes may be held by the rearranged host as much as by the defect.", "Sc_Hf–Sr_Hf(+1) has a state in which atoms of the host have joined or left their sites to take the further holes, which isn't counted. It would lie under the less positive charges for a Fermi level below 1.03 eV. The state that is given lies 0.53 eV above it.", "Sc_Hf–Sr_Hf(+2) has a state in which atoms of the host have joined or left their sites to take the further holes, which isn't counted. It would lie under the less positive charges for a Fermi level below 1.01 eV. The state that is given lies 1.10 eV above it.", "As the cell gives it, Sc_Hf would also take the charge -5 within 0.5 eV of the conduction band. That isn't counted, as those electrons may be the host's own, and so may those of any level as near to that band.", "Sc_Hf(+1) has a state in which atoms of the host have joined or left their sites to take the further holes, which isn't counted. It would lie under the less positive charges for a Fermi level below 1.05 eV. The state that is given lies 0.88 eV above it.", "Sc_Hf(+2) has a state in which atoms of the host have joined or left their sites to take the further holes, which isn't counted. It would lie under the less positive charges for a Fermi level below 0.81 eV.", "Sr_Hf(+2) has more bonds between the host's anions than at -2, so its further holes may be held by the rearranged host as much as by the defect.", "Sr_Hf(+1) has more bonds between the host's anions than at -2, so its further holes may be held by the rearranged host as much as by the defect.", "Sr_Hf(+2) has a state in which atoms of the host have joined or left their sites to take the further holes, which isn't counted. It would lie under the less positive charges for a Fermi level below 0.96 eV. The state that is given lies 0.63 eV above it.", "In HSE06 the host traps a hole by itself, 0.34 eV from the band's edge, so a further one that a defect holds no more than 0.05 eV deeper isn't counted."]}, "run_times": ["search of many r²SCAN relaxations, four at a time, in the small cell, 13 runs (96 atoms): 1,282 to 3,852 s each on 16 vCPUs (AMD EPYC, Intel Xeon).", "r²SCAN relaxation, in the main cell, 67 runs: 67 to 641 s each on 8 vCPUs (AMD EPYC).", "HSE06 band edges, in the primitive cell (12 atoms): 27 s on 32 vCPUs (AMD EPYC).", "r²SCAN band edges, in the primitive cell, 2 runs (12 atoms): 9 to 48 s each on 32 vCPUs (AMD EPYC).", "HSE06 relaxation, in the main cell, 68 runs: 7 to 30 s each on one H100.", "r²SCAN relaxation, in the large cell: 78 s on 32 vCPUs (AMD EPYC).", "r²SCAN relaxation, in the large cell, 6 runs: 7 to 21 s each on one H100.", "PBE0 relaxation, in the main cell, 7 runs: 6 to 13 s each on one H100.", "PBE0 band edges, in the primitive cell (12 atoms): 24 s on 32 vCPUs (AMD EPYC)."]}